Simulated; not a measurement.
{"subject": "Segregation of W in place of Ti to the coherent interface of C54 TiSi2(001) with O-terminated α-quartz SiO2(0001)", "series": ["Guests in place of Ti at the coherent interface of C54 TiSi2(001) with O-terminated α-quartz SiO2(0001), in which the guest changes", "W in place of Ti at the interfaces of TiSi2 (C54), in which the other material or the faces that meet changes"], "method": "Plane-wave PAW r²SCAN, at a cutoff of 540 eV, with no spin–orbit coupling, zero-point energy or entropy. The periodic cell has 108 sites and one guest for every 0.59 nm² of the interface, 8.2 Å from its images. Its size is fixed, and its second interface, whose atoms are held, is 12.8 Å away across the TiSi2. The learned potential PET-MAD proposed forms at the interface from 38 starts. r²SCAN relaxed 7 of those forms, mostly the likeliest to be lowest. The perfect crystal, in a cell of 96 sites, was searched likewise. Throughout, the perfect crystal included, the guest replaces one Ti atom. It may prefer another sort of site, which isn't compared here. A guest beside a vacancy wasn't tried, and a large one may lie lower there. Nor was it tried on the sites of the SiO2 or inside that, where it may lie lower. Relaxations ran to 0.015 eV/Å, looser than the program's default, on 6 k-points with a Gaussian smearing of 0.25 eV. Each energy is a single point on 41 k-points, at a smearing of 0.15 eV, with a search for lower electronic states, extrapolated to no smearing. In those the program solves a few k-points and interpolates to the rest, which isn't its default, and the search's trials take a coarser mesh. The other cells' meshes are about as dense. The other methods are such single points on r²SCAN's lowest structures, scaled to their own volume of TiSi2: PBEsol (510 eV, lengths × 0.996) and RPBE (510 eV, lengths × 1.0114). Neighbours are an element's atoms up to 1.25 times as far as its nearest. A Bader charge is left out where the program warned that the basins are ill-defined. A segregation energy is a form's energy less that of the guest's lowest form in the perfect crystal, so a negative one means that the interface binds it. Whether the guest would dissolve or precipitate isn't tested.", "known_errors": "In our tests on 6 cases at interfaces, twice the area moved the lowest segregation energy by 0.04 eV on average (8% of the mean size, and at most 0.11 eV), and the change in the work of separation by 0.07 eV on average (8% of the mean size, and at most 0.18 eV). Harder searches on other potentials found a form over 0.05 eV lower, in the bulk or at the interface, in none of 20 random cases, and on the faces in 4 of 20. None of those tests had a compound wire or SiO2. ", "lab_check": "Too few measurements could be compared to pass or fail our segregation energies at interfaces. Against the only one, a loosely measured enthalpy at Al's interface with Al₂O₃, r²SCAN bound the guest too weakly, by 57% of the measured size.", "clean_interface": {"method": "r²SCAN", "surface_cells_of_wire_and_partner": [1, 1], "angle_between_their_shortest_lattice_vectors_deg": 0.1, "wire_strain_percent": 0, "partner_principal_strains_percent": [-2.9, -3.4], "wire_thickness_A": 12.8, "partner_thickness_A": 11.4, "wire_atoms_in_a_full_layer": 9, "wire_atoms_added_at_the_interface": -6, "wires_outer_layers": [{"atoms": 3, "spacing_from_the_partners_first_layer_A": 0.36}, {"atoms": 9, "spacing_from_the_partners_first_layer_A": 2.23}], "pairs_across_the_interface": {"Si-O": {"shortest_A": 1.65, "within_2.12_A": {"pairs_per_nm2": 6.8, "mean_A": 1.7}}, "Si-Si": {"shortest_A": 2.88}, "Ti-O": {"shortest_A": 1.94, "within_2.71_A": {"pairs_per_nm2": 11.9, "mean_A": 2.22}}, "Ti-Si": {"shortest_A": 2.91, "within_3.25_A": {"pairs_per_nm2": 3.4, "mean_A": 3.07}}}, "work_of_separation_J_m2": 6.42, "parted_face": "The faces keep the interface's own arrangement or number of atoms, so they aren't both perfect.", "work_of_adhesion_against_a_perfect_face_J_m2": 6.09, "work_of_parting_one_layer_within_the_wire_J_m2": 3.26, "bonds_that_the_partners_bare_face_formed_A": {"O-O": [1.61, 1.61, 1.61]}, "found_by": "learned potentials' searches over translations and the number of the wire's formula units, with the lowest forms relaxed in r²SCAN. The orientation and termination were chosen, and the interface was kept sharp."}, "in_the_perfect_crystal": [{"form": "in place of Ti", "r²SCAN": {"site_without_the_guest": {"neighbours": "10 Si at a mean 2.67 Å and 4 Ti at a mean 3.19 Å", "Voronoi_volume_A3": 14.0}, "guest_to_neighbours_A": {"Si": [2.56, 2.56, 2.56, 2.56, 2.75, 2.75, 2.75, 2.75, 2.77, 2.78], "Ti": [3.19, 3.19, 3.19, 3.19]}, "guest_Voronoi_volume_A3": 14.1, "largest_move_of_the_host_A": 0.04, "guest_Bader_charge_e": 0.15}}], "at_the_interface": [{"form": "in place of Ti, 3.5 Å from the plane", "such_places_per_nm2": 1.7, "r²SCAN": {"site_without_the_guest": {"neighbours": "10 Si at a mean 2.67 Å and 4 Ti at a mean 3.22 Å", "Voronoi_volume_A3": 14.1}, "guest_to_neighbours_A": {"Si": [2.53, 2.54, 2.55, 2.58, 2.72, 2.72, 2.73, 2.74, 2.75, 2.79], "Ti": [3.13, 3.18, 3.28, 3.31]}, "guest_Voronoi_volume_A3": 14.0, "largest_move_of_the_host_A": 0.08, "guest_Bader_charge_e": 0.11, "segregation_energy_eV": 0.19}}, {"form": "in place of Ti, 3.5 Å from the plane", "such_places_per_nm2": 1.7, "r²SCAN": {"site_without_the_guest": {"neighbours": "10 Si at a mean 2.67 Å and 4 Ti at a mean 3.23 Å", "Voronoi_volume_A3": 14.1}, "guest_to_neighbours_A": {"Si": [2.52, 2.53, 2.54, 2.57, 2.72, 2.74, 2.74, 2.74, 2.74, 2.75], "Ti": [3.16, 3.16, 3.27, 3.34]}, "guest_Voronoi_volume_A3": 13.9, "largest_move_of_the_host_A": 0.18, "guest_Bader_charge_e": 0.12, "segregation_energy_eV": 0.2}}, {"form": "in place of Ti, 3.5 Å from the plane", "such_places_per_nm2": 1.7, "r²SCAN": {"site_without_the_guest": {"neighbours": "10 Si at a mean 2.67 Å and 4 Ti at a mean 3.21 Å", "Voronoi_volume_A3": 14.1}, "guest_to_neighbours_A": {"Si": [2.48, 2.54, 2.54, 2.63, 2.7, 2.71, 2.72, 2.77, 2.78, 2.79], "Ti": [3.12, 3.2, 3.21, 3.32]}, "guest_Voronoi_volume_A3": 14.0, "largest_move_of_the_host_A": 0.06, "guest_Bader_charge_e": 0.11, "segregation_energy_eV": 0.21}}, {"form": "in place of Ti, 1.3 Å from the plane", "such_places_per_nm2": 1.7, "r²SCAN": {"site_without_the_guest": {"neighbours": "1 O at a mean 2.18 Å and 9 Si at a mean 2.68 Å", "Voronoi_volume_A3": 14.0}, "guest_to_neighbours_A": {"Si": [2.44, 2.47, 2.59, 2.6, 2.63, 2.65, 2.73, 2.74, 2.86], "O": [2.46], "Ti": [3.03, 3.1]}, "guest_Voronoi_volume_A3": 13.5, "largest_move_of_the_host_A": 0.13, "guest_Bader_charge_e": 0.22, "segregation_energy_eV": 0.41}}, {"form": "in place of Ti, 1.4 Å from the plane (the roomiest site)", "such_places_per_nm2": 1.7, "r²SCAN": {"site_without_the_guest": {"neighbours": "1 O at a mean 2.34 Å, 9 Si at a mean 2.74 Å and 3 Ti at a mean 3.15 Å", "Voronoi_volume_A3": 14.7}, "guest_to_neighbours_A": {"Si": [2.46, 2.47, 2.67, 2.68, 2.7, 2.73, 2.75, 2.81, 2.87], "O": [2.55], "Ti": [3.08, 3.11, 3.11]}, "guest_Voronoi_volume_A3": 14.2, "largest_move_of_the_host_A": 0.18, "segregation_energy_eV": 0.66}}, {"form": "in place of Ti, 1.2 Å from the plane", "such_places_per_nm2": 1.7, "r²SCAN": {"site_without_the_guest": {"neighbours": "1 O at a mean 2.04 Å and 8 Si at a mean 2.75 Å", "Voronoi_volume_A3": 14.4}, "guest_to_neighbours_A": {"O": [2.26], "Si": [2.51, 2.52, 2.58, 2.62, 2.72, 2.75, 2.76, 2.78], "Ti": [2.96, 3.15, 3.15]}, "guest_Voronoi_volume_A3": 13.6, "largest_move_of_the_host_A": 0.27, "guest_Bader_charge_e": 0.37, "segregation_energy_eV": 0.84}}, {"form": "in place of Ti, 0.6 Å from the plane, towards the SiO2 (the tightest site)", "such_places_per_nm2": 1.7, "r²SCAN": {"site_without_the_guest": {"neighbours": "2 O at a mean 1.97 Å and 4 Si at a mean 2.66 Å", "Voronoi_volume_A3": 11.9}, "guest_to_neighbours_A": {"O": [2.05, 2.09, 2.37], "Si": [2.39, 2.49, 2.53, 2.98]}, "guest_Voronoi_volume_A3": 11.6, "largest_move_of_the_host_A": 0.09, "guest_Bader_charge_e": 0.88, "segregation_energy_eV": 1.86}}], "lowest_form": {"segregation_energy_eV": {"r²SCAN": 0.19, "PBEsol": 0.19, "RPBE": 0.16}, "agreement": "The methods agree on the sign. In r²SCAN, PBEsol and RPBE the guest prefers the bulk. They span 0.03 eV, or 16% of the largest."}, "cohesion": {"method": "The cell is parted between its two materials by 13 Å of vacuum, with a dipole correction, and relaxed. The change in the work of separation is the guest's energy on the faces less that in its lowest form at the interface (Rice and Wang's measure), so a positive one strengthens it and a negative one embrittles it. This is ideal brittle parting, with no plasticity, and it matters only as far as the guest gathers there. r²SCAN relaxed 3 of the potential's forms on the faces. The two materials stay joined at the cell's second interface.", "lab_check": "This sort missed its lab check, of the sign of a guest's effect on adhesion. With the guest in the lowest form that counted on either face, r²SCAN (in some cases r²SCAN+rVV10) had the right sign in 12 of 13 cases where it lowers a measured adhesion, and in 6 of 11 where it raises one (3 of 11 before we found values on oxides' faces unsound, and stopped counting them). With the guest kept on the wire's face those were 9 of 13 and 9 of 11. Most of the measurements are loose, and a bare face can be far more reactive than a real one.", "doubts": ["The bare oxygen-rich face is far more reactive than a real one, and the lowest way of pairing its oxygens wasn't searched for.", "Some of these results are doubtful; see the notes after them."], "with_the_guest_on_the_face_of_the_wire": {"form": "in place of Ti, 2.1 Å beneath the outermost plane of the face of TiSi2", "r²SCAN": {"site_without_the_guest": {"neighbours": "9 Si at a mean 2.69 Å and 3 Ti at a mean 2.96 Å", "Voronoi_volume_A3": 15.5}, "guest_to_neighbours_A": {"Si": [2.48, 2.48, 2.64, 2.66, 2.66, 2.68, 2.71, 2.75, 2.89], "Ti": [2.59, 3.08, 3.14]}, "guest_Voronoi_volume_A3": 14.5, "largest_move_of_the_host_A": 0.17, "guest_Bader_charge_e": -0.02, "change_in_work_function_eV": 0.0, "segregation_energy_eV": 0.0}, "change_in_work_of_separation_eV_per_guest": {"r²SCAN": -0.2, "PBEsol": -0.23, "RPBE": -0.24}, "at_this_coverage": {"r²SCAN": {"J_m2": -0.05, "percent_of_the_clean_work": -0.8}}, "agreement": "The methods agree on the sign. In r²SCAN, PBEsol and RPBE it lowers the work of this parting, which may not be the easiest. They span 0.04 eV, or 17% of the largest."}, "with_the_guest_on_the_face_of_the_other_material": "No value is given. That parting may be the easier one.", "notes_on_the_results": {"doubts": ["In r²SCAN, on the faces, the cell without the guest is magnetic, which may be an artefact.", "The clean TiSi2 parts more easily within itself, so this isn't where the joint would break, and its own atoms may also gain by staying on the other face.", "So its faces are metastable, and the value of a guest that disturbs them is unsure by up to about 1.6 eV."]}}, "structure": {"about": "The lowest form at the interface, relaxed in r²SCAN, in Å, from the guest outwards. The interface is normal to z.", "cell": [[7.115, 4.132, 0.0], [-7.158, 4.132, 0.0], [-1.769, 0.437, 24.259]], "atoms": "W 0.00 0.00 0.00; Si -0.03 -1.42 -2.10; Si 1.15 -0.66 2.17; Si 0.09 1.44 -2.11; Si -1.10 0.82 2.18; Si -2.33 -1.39 0.10; Si -2.33 1.40 0.08; Si 2.37 -1.36 0.05; Si 0.01 2.74 0.01; Si 0.05 -2.75 0.05; Si 2.40 1.41 0.06; Ti -2.36 0.00 -2.07; Ti 2.40 0.02 -2.08; Ti 1.21 2.04 2.27; Ti -1.06 -2.10 2.33; Si -1.03 3.34 2.10; Si -2.29 -2.72 -2.08; Si 2.36 2.75 -2.10; Si 3.52 0.71 2.17; Si 2.45 -2.70 -2.08; Si -3.54 -0.85 2.27; Si -1.11 -0.65 -4.21; Si 1.19 0.69 -4.24; Ti -4.67 0.00 0.04; Si 2.24 0.20 4.10; Si -2.52 0.35 3.93; Ti -3.61 2.09 2.18; Ti 4.78 0.01 0.07; Ti -1.17 2.08 -4.21; Ti 1.24 -2.04 -4.21; Ti 1.23 -2.31 4.16; O -0.77 -2.19 4.34; O 1.51 1.74 4.41; Si 4.77 -1.38 -2.07; Si -3.57 0.70 -4.23; Si 1.25 3.48 -4.22; Si 3.65 -0.66 -4.21; O -1.76 -0.03 5.35; O -3.44 1.74 4.49; Ti 3.60 2.09 -4.21; Si -1.02 -1.42 5.75; O 3.34 0.09 5.35; Si -5.94 0.65 2.06; Si -1.16 0.67 -6.32; O 0.51 -1.26 6.33; Si 1.23 -0.65 -6.36; Si 1.52 2.83 5.69; Ti -1.14 -2.04 -6.40; Ti 1.22 2.09 -6.41; Si 3.84 -1.37 5.82; O -1.82 2.84 6.34; O 0.58 2.19 6.84; Si -3.53 -0.64 -6.35; Si 3.60 0.67 -6.32; Si 1.24 -3.46 -6.32; Si 5.94 0.69 -4.23; Ti 7.17 0.02 -2.09; O -1.80 -2.18 6.93; Ti 3.62 -2.04 -6.40; O -4.12 -1.31 6.34; O 2.90 -2.00 6.97; O -5.92 0.16 5.16; Si 1.42 -1.80 7.59; Si -0.87 2.31 7.54; O -1.38 0.91 8.13; Si -3.26 -1.88 7.57; Si -2.13 1.39 -8.35; Si 5.99 -0.64 -6.35; Ti 0.07 -0.04 -8.77; Si 0.27 -2.75 -8.35; Si 2.63 1.38 -8.36; O 3.29 0.89 8.19; O 1.40 -0.74 8.80; Si -2.38 -1.23 -8.54; Si 2.39 -1.23 -8.56; Si -0.02 2.91 -8.55; O -3.20 -0.81 8.77; O -0.91 3.34 8.78; Si -2.29 0.38 9.37; Si 2.37 0.38 9.43; Ti -4.69 -0.05 -8.76; Ti 4.83 -0.04 -8.77; O -1.58 -1.14 -10.05; O 1.44 1.55 10.02; O -6.25 0.94 8.16; O -0.94 -2.62 10.03; O 0.76 2.98 -10.06; O 0.43 0.47 -10.54; O -3.26 1.52 9.97; O 3.19 -1.17 -10.07; O -1.35 -0.13 10.58; O 3.32 -0.17 10.60; Si -0.85 -1.52 11.22; O -4.34 0.46 -10.54; Si 0.88 1.84 -11.23; Si -1.47 -2.28 -11.23; Si 1.50 2.63 11.22; O 5.18 0.48 -10.54; Si -7.13 0.38 9.41; O 0.66 -1.37 11.74; Si 3.29 -2.32 -11.24; Si -3.25 2.58 11.20; O 0.04 -2.40 -11.77; O 2.39 1.73 -11.77; O -2.36 1.66 -11.80; O -1.75 2.77 11.75; O -6.14 -0.12 10.58; O -4.10 -1.34 11.75"}, "run_times": ["relaxations with the learned potential PET-MAD, which propose the guest's sites, 3 runs (96 to 108 atoms): 41 to 176 s each on 16 vCPUs (AMD EPYC, Intel Xeon).", "r²SCAN relaxation, 16 runs (96 to 108 atoms): 93 to 1,123 s each on 8 vCPUs (AMD EPYC, Intel Xeon).", "r²SCAN single point, with a search for lower electronic states, in the DFT code, 8 runs (96 to 108 atoms): 337 to 1,378 s each on 8 vCPUs (AMD EPYC, Intel Xeon).", "PBEsol stresses of the perfect crystal, for its lattice, in the DFT code (6 atoms): 76 s on 16 vCPUs (AMD EPYC).", "PBEsol single point, with a search for lower electronic states, in the DFT code, 5 runs (96 to 108 atoms): 206 to 638 s each on 8 vCPUs (AMD EPYC, Intel Xeon).", "RPBE stresses of the perfect crystal, for its lattice, in the DFT code (6 atoms): 59 s on 16 vCPUs (AMD EPYC).", "RPBE single point, with a search for lower electronic states, in the DFT code, 4 runs (96 to 108 atoms): 172 to 309 s each on 8 vCPUs (AMD EPYC).", "r²SCAN single point, with a search for lower electronic states, in the DFT code, in which at least one calculation stopped for want of memory, 2 runs (108 atoms): 853 to 876 s each on 8 vCPUs (AMD EPYC).", "r²SCAN single point, with a search for lower electronic states, in the DFT code, 4 runs (108 atoms): 562 to 1,629 s each on 16 vCPUs (AMD EPYC, Intel Xeon).", "r²SCAN single point, with a search for lower electronic states, in the DFT code (108 atoms): 41 s on one H200.", "PBEsol single point, with a search for lower electronic states, in the DFT code (108 atoms): 22 s on one H200.", "RPBE single point, with a search for lower electronic states, in the DFT code, in which at least one calculation stopped for want of memory: 195 s on 8 vCPUs (Intel Xeon).", "RPBE single point, with a search for lower electronic states, in the DFT code, 2 runs (108 atoms): 474 to 491 s each on 16 vCPUs (AMD EPYC, Intel Xeon).", "RPBE single point, with a search for lower electronic states, in the DFT code (108 atoms): 28 s on one H200.", "PBEsol single point, with a search for lower electronic states, in the DFT code (108 atoms): 804 s on 16 vCPUs (Intel Xeon)."]}